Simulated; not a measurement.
{"formula": "InCrVF6", "space_group": "P312", "property": "orbital make-up of the electronic states", "method": {"name": "r²SCAN+U (U = 1 eV on Cr and 1 eV on V), with Löwdin's projections of the states", "program": "our DFT code", "known_error": "In our tests on eleven compounds of Cr to Ni, VASP's U, which acts on other orbitals than our DFT code's, gave the d states 1 to 9 points more of the valence edge, in one made the lowest empty state another band's, and moved the d states' centre up by up to 0.4 eV and the anion's p down by up to 0.6 in the five where those were compared, while another choice of orbitals often changes a share by 10 to 60% of itself."}, "notes": ["Our DFT code projects the states on free atoms' orbitals, made orthogonal by Löwdin's method, and our own script averages over energy, so counts and shares are approximate.", "A shell's centre is the mean energy of the middle 80% of its filled states, over all its element's atoms, and its marks are the means around their 10% and 90% points. Its count includes its share of the bonds, so a formally empty shell has one too.", "What a shell has below the lowest energy that is counted, as in the 2s bands of N, O and F, is left out, so its count can be short.", "Energies are from the valence-band top, and states are counted down to −12 eV, or −17 for In 5s. A shell may have gaps between its marks, so its centre is a mean and needn't be a level. Weight in a distant band can pull a mark far out, and the centre too.", "The U lowers the filled states of the shell that it acts on and raises the empty ones, so these figures depend on its size.", "The shares of the highest filled and the lowest empty state are means over any states that are degenerate with them. Those within 0.3 eV can differ, since a flatter band nearby can outweigh that state.", "The rest of the states lies in shells that aren't named, such as most elements' outer s, or in no orbital, as between the atoms. Most metals' empty p shells aren't projected on, so their neighbours' counts and shares take in part of that weight.", "These states are calculated without spin–orbit coupling, which would split In 5p.", "The remaining notes are on the crystal's structure and ground state.", "In our tests on five chlorides and bromides, the gap in r²SCAN with a U was up to 1.5 eV too narrow. We have tested no fluoride, whose gap may be several eV too narrow.", "r²SCAN+U can choose the wrong magnetic order, or give one to a crystal that really has none."], "caution": "The crystal's structure or ground state is in some doubt; see the notes after the results.", "values": {"filled_shells": {"In 5s": {"electrons_per_atom": 1.9, "centre_eV": -2.67, "lower_mark_eV": -6.9, "upper_mark_eV": -2.0}, "In 5p": {"electrons_per_atom": 0.3, "centre_eV": -6.45, "lower_mark_eV": -7.7, "upper_mark_eV": -3.9}, "Cr 3d": {"electrons_per_atom": 3.9, "centre_eV": -4.56, "lower_mark_eV": -7.6, "upper_mark_eV": -2.7}, "V 3d": {"electrons_per_atom": 3.4, "centre_eV": -0.72, "lower_mark_eV": -6.5, "upper_mark_eV": 0.0}, "F 2p": {"electrons_per_atom": 5.6, "centre_eV": -6.33, "lower_mark_eV": -7.5, "upper_mark_eV": -5.1}}, "shares_within_0.3_eV_of_the_valence_band_top_percent": {"V 3d": 91, "F 2p": 7, "Cr 3d": 1, "the rest": 1}, "shares_within_0.3_eV_of_the_conduction_band_bottom_percent": {"Cr 3d": 69, "F 2p": 17, "In 5p": 5, "V 3d": 2, "the rest": 7}, "shares_of_the_highest_filled_state_percent": {"V 3d": 86, "F 2p": 10, "In 5s": 2, "Cr 3d": 1, "the rest": 1}, "shares_of_the_lowest_empty_state_percent": {"Cr 3d": 65, "In 5p": 13, "F 2p": 12, "V 3d": 1, "the rest": 8}, "other_spins_edge_below_the_valence_band_top_eV": 1.99, "other_spins_edge_above_the_conduction_band_bottom_eV": 0.96, "top_and_bottom_have_opposite_spins": false}, "structure": {"cell": {"a": 5.359, "c": 5.927}, "sites": [["In", "1a", 0, 0, 0], ["Cr", "1d", "1/3", "2/3", 0.5], ["V", "1f", "2/3", "1/3", 0.5], ["F", "6l", 0.0229, 0.3783, 0.3214]], "relaxed_in": "r²SCAN+U (U = 1 eV on Cr and 1 eV on V)", "starting_structure": "a calculated one from the Alexandria database"}, "ground_state": {"method": "r²SCAN+U", "program": "our DFT code", "energy_above_hull_meV_per_atom": 43, "magnetic_order": "ferromagnetic", "kind_of_order_is_decided_in_this_method": false}, "notes_on_the_results": {"notes": ["The remaining notes are on the crystal's structure and ground state.", "The magnetic order is undecided, since the lowest states are too close to rank with confidence.", "The gap depends on the order: in r²SCAN+U and on the same k-points, another state, with opposed spins and no net moment, has a gap that is 0.16 eV wider."]}, "run_times": {"this_property": ["Our DFT code, r²SCAN+U single point with density of states (9 atoms, 180 k-points, 1,440-point k-mesh for the density of states, spin-polarised): 35 s on 16 vCPUs (AMD EPYC)."]}}